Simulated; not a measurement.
{"formula": "Sr2PdScO6", "space_group": "P2_1/c", "property": "phonon spectrum", "method": {"name": "harmonic phonons by finite displacements in r²SCAN", "program": "The DFT code for the forces and phonopy 4.13 for the interpolation, with our own scripts for the force constants and sums", "known_error": "In our tests on crystals that r²SCAN makes magnetic metals, the highest optical frequency at Γ, without any longitudinal shift, was typically 4% from the measured one and at worst 19% (12 crystals), but it gave a stable ferromagnet (hcp Co) a large imaginary mode in two programs."}, "notes": ["The force constants are from frozen waves at 8 distinct wavevectors, on a superlattice that is at least 11 Å across.", "The electrons are smeared by 0.15 eV, which weakens any anomaly that comes from the Fermi surface.", "The sums over the modes are given whether or not the crystal survives to each temperature, and leave out anharmonicity, thermal expansion, the electrons' part and the spins' part.", "The k-points can move a metal's low modes far: in our tests a denser mesh raised one by half in one metal, and made a large imaginary one real in another.", "The spectrum is that of this magnetic state, and weak moments that the real metal lacks could hide an instability.", "An instability that the Fermi surface causes between the calculated wavevectors could be missed, as could a weak one to a uniform strain.", "The Debye temperature is that of a Debye spectrum with the same mean frequency, and can lie far from the usual one, which rests on the sound waves.", "The dispersion's lines are in the reciprocal axes of the conventional cell, and run from Γ up to the wave that doubles the primitive cell. A point with * is interpolated, which is least sure for the lowest branches, and can make a real mode imaginary.", "Wavevectors q are in the reciprocal axes of the conventional cell.", "The remaining notes are on the crystal's structure and ground state.", "Without a U, r²SCAN can turn an insulating oxide or halide with moments into a metal.", "r²SCAN can give a metal moments that are too large, or that the real one lacks, and can choose the wrong order."], "caution": "Some of these results are doubtful; see the notes after them.", "structure": {"cell": {"a": 5.65, "b": 5.626, "c": 9.758, "beta": 125.28}, "sites": [["Sr", "4e", 0.2469, 0.0176, 0.7497], ["Pd", "2a", 0, 0, 0], ["Sc", "2d", 0.5, 0, 0.5], ["O", "4e", 0.1932, 0.2314, 0.4741], ["O", "4e", 0.2412, 0.7203, 0.4738], ["O", "4e", 0.294, 0.0049, 0.2439]], "relaxed_in": "r²SCAN", "starting_structure": "a calculated one from the Alexandria database"}, "values": {"has_imaginary_modes": false, "highest_frequency_cm-1": 739, "optical_frequencies_at_gamma_cm-1": [73, 82, 90, 91, 103, 108, 108, 116, 126, 135, 136, 139, 141, 141, 146, 154, 155, 164, 186, 234, 253, 254, 260, 272, 275, 278, 283, 284, 288, 289, 293, 299, 307, 313, 329, 364, 367, 372, 372, 376, 378, 382, 390, 405, 414, 568, 575, 578, 581, 581, 581, 584, 584, 587, 596, 722, 735], "frequencies_at_zone_boundary_cm-1": {"q = (0, 0, 1/2)": [58, 58, 69, 69, 95, 95, 112, 112, 116, 116, 122, 122, 126, 126, 148, 148, 153, 153, 160, 160, 178, 178, 209, 209, 259, 259, 270, 270, 280, 280, 287, 287, 292, 292, 305, 305, 338, 338, 346, 346, 377, 377, 386, 386, 390, 390, 392, 392, 574, 574, 577, 577, 579, 579, 588, 588, 607, 607, 734, 734], "q = (1/2, 0, 0)": [71, 84, 85, 91, 95, 99, 101, 107, 112, 116, 118, 126, 148, 149, 156, 157, 162, 171, 176, 181, 207, 213, 214, 215, 252, 253, 253, 255, 265, 266, 270, 277, 311, 316, 316, 316, 327, 330, 336, 336, 360, 365, 367, 369, 370, 374, 423, 426, 576, 580, 582, 586, 592, 593, 594, 595, 620, 621, 738, 739], "q = (1/2, 1/2, 1/2)": [76, 76, 80, 80, 103, 103, 107, 107, 108, 108, 118, 118, 130, 130, 139, 139, 157, 157, 164, 164, 235, 235, 253, 253, 255, 255, 263, 263, 271, 271, 293, 293, 295, 295, 307, 307, 308, 308, 326, 326, 377, 377, 388, 388, 405, 405, 414, 414, 570, 570, 577, 577, 580, 580, 583, 583, 595, 595, 722, 722], "q = (1/2, 0, 1/2)": [82, 82, 87, 87, 95, 95, 101, 101, 117, 117, 123, 123, 142, 142, 154, 154, 166, 166, 169, 169, 198, 198, 215, 215, 252, 252, 262, 262, 275, 275, 279, 279, 289, 289, 330, 330, 335, 335, 344, 344, 348, 348, 359, 359, 408, 408, 413, 413, 579, 579, 580, 580, 581, 581, 591, 591, 617, 617, 735, 735], "q = (0, 1/2, 1/2)": [84, 84, 93, 93, 96, 96, 103, 103, 112, 112, 121, 121, 157, 157, 162, 162, 173, 173, 178, 178, 207, 207, 209, 209, 258, 258, 263, 263, 269, 269, 270, 270, 310, 310, 322, 322, 322, 322, 336, 336, 361, 361, 366, 366, 376, 376, 417, 417, 580, 580, 584, 584, 593, 593, 594, 594, 616, 616, 738, 738], "q = (1/2, 1/2, 0)": [85, 85, 92, 92, 98, 98, 100, 100, 113, 113, 116, 116, 147, 147, 156, 156, 171, 171, 182, 182, 193, 193, 247, 247, 254, 254, 266, 266, 269, 269, 294, 294, 298, 298, 305, 305, 313, 313, 346, 346, 352, 352, 370, 370, 409, 409, 420, 420, 571, 571, 576, 576, 582, 582, 585, 585, 612, 612, 726, 726], "q = (0, 1/2, 0)": [85, 85, 89, 89, 98, 98, 101, 101, 116, 116, 126, 126, 144, 144, 167, 167, 171, 171, 175, 175, 184, 184, 214, 214, 258, 258, 260, 260, 280, 280, 284, 284, 299, 299, 310, 310, 325, 325, 344, 344, 359, 359, 368, 368, 396, 396, 410, 410, 575, 575, 576, 576, 591, 591, 593, 593, 611, 611, 735, 735]}, "dispersion_cm-1": {"(ζ, 0, 0)": {"ζ = 0": [0, 0, 0, 73, 82, 90, 91, 103, 108, 108, 116, 126, 135, 136, 139, 141, 141, 146, 154, 155, 164, 186, 234, 253, 254, 260, 272, 275, 278, 283, 284, 288, 289, 293, 299, 307, 313, 329, 364, 367, 371, 372, 376, 378, 382, 390, 405, 414, 568, 575, 578, 581, 581, 581, 584, 584, 587, 596, 722, 735], "ζ = 1/4*": [57, 62, 85, 87, 93, 95, 106, 111, 111, 118, 119, 127, 139, 140, 140, 144, 147, 154, 164, 172, 180, 184, 207, 231, 248, 258, 262, 270, 277, 281, 283, 289, 294, 300, 309, 316, 330, 332, 343, 355, 360, 363, 368, 375, 376, 404, 406, 418, 570, 579, 580, 582, 585, 586, 588, 588, 605, 610, 732, 736], "ζ = 1/2": [71, 84, 85, 91, 95, 99, 101, 107, 112, 116, 118, 126, 148, 149, 156, 157, 162, 171, 176, 181, 207, 213, 214, 215, 252, 253, 253, 255, 265, 266, 270, 277, 311, 316, 316, 316, 327, 330, 336, 336, 360, 365, 367, 369, 370, 374, 423, 426, 576, 580, 582, 586, 592, 593, 594, 595, 620, 621, 738, 739]}, "(0, ζ, 0)": {"ζ = 0": [0, 0, 0, 73, 82, 90, 91, 103, 108, 108, 116, 126, 135, 136, 139, 141, 141, 146, 154, 155, 164, 186, 234, 253, 254, 260, 272, 275, 278, 283, 284, 288, 289, 293, 299, 307, 313, 329, 364, 367, 371, 372, 376, 378, 382, 390, 405, 414, 568, 575, 578, 581, 581, 581, 584, 584, 587, 596, 722, 735], "ζ = 1/4*": [51, 52, 79, 88, 89, 94, 100, 108, 111, 120, 120, 131, 137, 140, 141, 152, 152, 155, 160, 165, 172, 195, 208, 236, 256, 264, 271, 274, 277, 281, 285, 289, 293, 303, 304, 307, 309, 339, 346, 353, 360, 372, 372, 377, 385, 391, 408, 414, 571, 572, 579, 579, 585, 587, 589, 590, 593, 606, 728, 736], "ζ = 1/2": [85, 85, 89, 89, 98, 98, 101, 101, 116, 116, 126, 126, 144, 144, 167, 167, 171, 171, 175, 175, 184, 184, 214, 214, 258, 258, 260, 260, 280, 280, 284, 284, 299, 299, 310, 310, 325, 325, 344, 344, 359, 359, 368, 368, 396, 396, 410, 410, 575, 575, 576, 576, 591, 591, 593, 593, 611, 611, 735, 735]}, "(0, 0, ζ)": {"ζ = 0": [0, 0, 0, 73, 82, 90, 91, 103, 108, 108, 116, 126, 135, 136, 139, 141, 141, 146, 154, 155, 164, 186, 234, 253, 254, 260, 272, 275, 278, 283, 284, 288, 289, 293, 299, 307, 313, 329, 364, 367, 371, 372, 376, 378, 382, 390, 405, 414, 568, 575, 578, 581, 581, 581, 584, 584, 587, 596, 722, 735], "ζ = 1/4*": [35, 38, 62, 76, 88, 92, 97, 106, 111, 113, 118, 125, 132, 133, 133, 146, 146, 147, 155, 160, 181, 191, 206, 228, 259, 264, 272, 277, 279, 279, 285, 288, 289, 293, 303, 304, 327, 329, 352, 363, 370, 376, 378, 381, 388, 391, 401, 405, 569, 576, 577, 578, 579, 580, 585, 588, 595, 602, 728, 735], "ζ = 1/2": [58, 58, 69, 69, 95, 95, 112, 112, 116, 116, 122, 122, 126, 126, 148, 148, 153, 153, 160, 160, 178, 178, 209, 209, 259, 259, 270, 270, 280, 280, 287, 287, 292, 292, 305, 305, 338, 338, 346, 346, 377, 377, 386, 386, 390, 390, 392, 392, 574, 574, 577, 577, 579, 579, 588, 588, 607, 607, 734, 734]}}, "density_of_states": {"bin_width_cm-1": 40, "percent_of_modes": [0, 2, 15, 10, 8, 4, 10, 10, 8, 7, 4, 0, 0, 0, 14, 3, 0, 0, 3]}, "mean_frequency_cm-1": 307, "mean_frequency_by_element_cm-1": {"Sr": 119, "Pd": 273, "Sc": 261, "O": 383}, "debye_temperature_of_the_mean_frequency_K": 589, "widest_gap_cm-1": 142, "branch_groups": [{"branches": 48, "range_cm-1": [0, 426], "kinetic_energy_percent": {"O": 52, "Sr": 25, "Sc": 12, "Pd": 11}}, {"branches": 10, "range_cm-1": [568, 621], "kinetic_energy_percent": {"O": 94}}, {"branches": 2, "range_cm-1": [722, 739], "kinetic_energy_percent": {"O": 96}}], "zero_point_energy_meV_per_atom": 57.1, "vibrational_free_energy_meV_per_atom": {"50 K": 57, "100 K": 55, "200 K": 44, "298 K": 25, "600 K": -73, "1000 K": -258}, "vibrational_entropy_J_per_K_mol_atoms": {"50 K": 1.5, "100 K": 6.0, "200 K": 15.1, "298 K": 22.6, "600 K": 38.1, "1000 K": 50.4}, "isochoric_heat_capacity_J_per_K_mol_atoms": {"50 K": 3.7, "100 K": 9.5, "200 K": 16.8, "298 K": 20.3, "600 K": 23.5, "1000 K": 24.4}, "isochoric_specific_heat_at_298_K_J_per_g_K": 0.48, "mean_on_site_force_constant_N_per_m": {"Sr": 83, "Pd": 619, "Sc": 194, "O": 167}, "rms_displacement_along_one_axis_at_298_K_Å": {"Sr": 0.089, "Pd": 0.052, "Sc": 0.065, "O": 0.092}, "rms_displacement_along_one_axis_at_0_K_Å": {"Sr": 0.042, "Pd": 0.029, "Sc": 0.04, "O": 0.06}, "rms_displacement_by_axis_at_298_K_Å": {"Sr": {"a": 0.087, "b": 0.092, "c": 0.087}, "Pd": {"a": 0.052, "b": 0.053, "c": 0.052}, "Sc": {"a": 0.065, "b": 0.065, "c": 0.065}, "O": {"a": 0.09, "b": 0.095, "c": 0.091}}}, "ground_state": {"method": "r²SCAN", "program": "dft", "energy_above_hull_meV_per_atom": 7, "magnetic_order": "ferromagnetic"}, "notes_on_the_results": {"notes": ["The zone's boundary is listed only where a wave doubles the cell. The softest mode there has 58% of its kinetic energy on Sr, 25% on O and 11% on Pd, and moves the atoms mostly along b.", "It's calculated as a metal, without LO–TO splitting, so if the real crystal has a gap, the top of each band of modes may be too low.", "The forces are those of its calculated ferromagnetic order at 0 K."]}, "run_times": {"this_property": ["r²SCAN single point, 145 runs (spin-polarised): from 21 s (20 atoms, 192 k-points) to 2.5 min (40 atoms, 96 k-points) on 16 vCPUs (AMD EPYC), summing to 4.0 h.", "phonopy, phonon spectrum and thermal properties from given force constants (20 atoms): 3 s on 4 vCPUs (AMD EPYC).", "phonopy, phonon density of states from given force constants (20 atoms): 2 s on 4 vCPUs (AMD EPYC).", "phonopy, phonon dispersion from given force constants (20 atoms): 2 s on 4 vCPUs (AMD EPYC).", "Together these used 64 vCPU-hours."]}}